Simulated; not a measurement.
{"formula": "Na3IrH6", "space_group": "Pnma", "property": "dielectric response", "method": {"name": "r²SCAN perturbation theory, at 0 K", "program": "dft", "known_error": "In our tests against measurements, in r²SCAN, electronic permittivities under 5, in transition metals' compounds, were typically 10% off (4 crystals), and static ones under 20 were 4% off (85, mostly measured at room temperature)."}, "notes": ["The indices and the reflectance, at normal incidence, hold well below the gap and above the vibrations, and the polarisability is by Clausius and Mossotti's relation. A single permittivity is a mean over directions, and the single index and the reflectance follow from the mean electronic permittivity. The principal indices are listed lowest first, and the birefringence is their spread.", "Tensors have x along a and y in the plane of a and b, and a Born tensor is that of the atom at its site's listed position, with a row for each direction of the field. An element's sites are numbered in the structure's order.", "The listed frequencies are harmonic, at Γ and transverse, with each degenerate set given once. Stability away from Γ wasn't calculated.", "The values leave out spin–orbit coupling.", "The remaining notes are on the crystal's structure and ground state.", "The gap in r²SCAN is typically 20 to 30% too narrow, by our tests.", "With spin–orbit coupling a gap in r²SCAN is usually too narrow, so it needn't be nearer the real one than the gap without."], "structure": {"cell": {"a": 9.28, "b": 5.207, "c": 9.539}, "sites": [["Na", "4c", 0.0447, 0.25, 0.1279], ["Na", "4c", 0.2209, 0.25, 0.7489], ["Na", "4c", 0.3965, 0.25, 0.033], ["Ir", "4c", 0.2212, 0.25, 0.4004], ["H", "4c", 0.1245, 0.25, 0.5463], ["H", "4c", 0.3131, 0.25, 0.2504], ["H", "8d", 0.1084, 0.0293, 0.3373], ["H", "8d", 0.1693, 0.5219, 0.965]], "relaxed_in": "r²SCAN", "starting_structure": "a calculated one from the Materials Project"}, "values": {"static_permittivity": 7.62, "electronic_permittivity": 3.14, "ionic_permittivity": 4.48, "refractive_index": 1.77, "principal_refractive_indices": [1.756, 1.773, 1.787], "birefringence": 0.031, "reflectance_below_the_gap": 0.078, "electronic_polarisability_Å3_per_formula_unit": 11.5, "static_permittivity_tensor": [[7.3, 0, 0], [0, 8.44, 0], [0, 0, 7.13]], "electronic_permittivity_tensor": [[3.14, 0, 0], [0, 3.19, 0], [0, 0, 3.08]], "born_charges_e": [{"site": "Na1", "mean": 1.07, "tensor": [[1.27, 0, 0.01], [0, 0.85, 0], [0.05, 0, 1.09]]}, {"site": "Na2", "mean": 1.01, "tensor": [[0.72, 0, 0.1], [0, 1.2, 0], [0.16, 0, 1.12]]}, {"site": "Na3", "mean": 1.0, "tensor": [[1.04, 0, 0.08], [0, 1.08, 0], [0.08, 0, 0.87]]}, {"site": "Ir", "mean": -1.18, "tensor": [[-1.09, 0, 0.01], [0, -1.1, 0], [-0.05, 0, -1.36]]}, {"site": "H1", "mean": -0.3, "tensor": [[-0.28, 0, 0.59], [0, 0.1, 0], [0.55, 0, -0.71]]}, {"site": "H2", "mean": -0.31, "tensor": [[-0.24, 0, 0.57], [0, 0.13, 0], [0.55, 0, -0.83]]}, {"site": "H3", "mean": -0.31, "tensor": [[-0.36, -0.5, -0.27], [-0.54, -0.52, -0.33], [-0.25, -0.27, -0.04]]}, {"site": "H4", "mean": -0.34, "tensor": [[-0.35, -0.51, 0.27], [-0.59, -0.61, 0.36], [0.26, 0.32, -0.05]]}], "infrared_active_frequencies_cm-1": [58, 71, 103, 106, 113, 137, 144, 144, 153, 155, 170, 179, 180, 194, 216, 221, 230, 275, 419, 442, 448, 724, 733, 740, 740, 785, 788, 830, 853, 856, 857, 915, 915, 992, 993, 1624, 1687, 1696, 1773, 1835, 2025, 2048, 2050, 2140, 2142], "permittivity_that_each_adds": [0.06, 0.19, 0.72, 0.06, 0.2, 0.0, 0.67, 0.52, 0.8, 0.16, 0.26, 0.18, 0.16, 0.04, 0.0, 0.01, 0.0, 0.0, 0.0, 0.01, 0.0, 0.01, 0.0, 0.0, 0.0, 0.0, 0.0, 0.0, 0.01, 0.0, 0.01, 0.0, 0.0, 0.0, 0.0, 0.16, 0.12, 0.02, 0.08, 0.01, 0.0, 0.0, 0.0, 0.0, 0.0], "other_optical_frequencies_cm-1": [48, 49, 53, 55, 71, 74, 98, 106, 106, 121, 128, 131, 133, 140, 149, 156, 158, 170, 173, 178, 178, 179, 182, 190, 192, 193, 204, 230, 234, 245, 253, 419, 424, 426, 433, 439, 721, 724, 725, 732, 733, 735, 741, 741, 787, 790, 831, 831, 833, 850, 850, 858, 858, 860, 915, 916, 992, 996, 1630, 1641, 1661, 1712, 1749, 1776, 1838, 2024, 2027, 2028, 2048, 2048, 2140, 2140], "highest_polar_longitudinal_frequency_cm-1": 2142}, "ground_state": {"method": "r²SCAN", "program": "dft", "energy_above_hull_meV_per_atom": 0, "magnetic_order": "none"}, "notes_on_the_results": {"notes": ["Of the 4.48 that the ions add to the mean permittivity, 0.80 comes from the vibration at 153 cm⁻¹ (kinetic energy 78% Na and 21% Ir), 0.72 from that at 103 cm⁻¹ (87% Na) and 0.67 from that at 144 cm⁻¹ (87% Na and 12% Ir). The lowest vibration that adds 0.1 or more is at 71 cm⁻¹ (83% Na and 13% Ir), and adds 0.19. The polar vibrations' mean frequency, weighted by what each adds and taken over inverse squares, is 134 cm⁻¹. That leaves out those under 71 cm⁻¹, which together add only 0.06.", "The lowest optical vibration's kinetic energy is 86% Ir, and the highest one's 100% H.", "The structure's symmetry forbids piezoelectricity."]}, "run_times": {"this_property": ["r²SCAN DFPT Γ-point phonons, permittivity and Born charges with their ground state (40 atoms, 24 k-points, 96-point k-mesh for the field's response in a reduced basis): 14 min on 16 vCPUs (Intel Xeon)."]}}